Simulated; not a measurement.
{"subject": "A step of wet etching: the Ge–Ge bond of Ge(GeH₃)(SiH₃)(OH)–GeH₃, attacked in water by OH⁻, with 3 further water molecules", "context": "The cluster is a free molecule that stands for one site of SiGe, with no lattice to hold it. The etchant is met in TMAH, KOH and ammonia baths. Clusters and etchants are crossed systematically, so this needn't be a workable etch, and one step's rate isn't a film's etch rate.", "cluster_smiles": "[OH][Ge:1]([SiH3])([GeH3])[GeH3:2]", "etchant_smiles": "[OH-:3]", "numbered_atoms": "1 is the centre, 2 leaves it, and 3 or an atom like it attacks. Protons on N, O, S and halogens are free to move, so the names are of the starting forms.", "total_charge": -1, "method": {"search": "A learned potential (OrbMol-v2), with a correction for the solvent that we fitted to DFT, searched at random for the complexes, intermediates and saddles, with protons passing directly or by way of the other molecules. It kept only paths on which the named etchant breaks the named bond, though a water may bind the centre too, and which leave the cluster's other bonds whole. So an attack by another of the molecules, on another bond or on a capping group may be faster. Most of that search ran on a quicker network that we taught to copy the potential, which then refined the lowest. All structures are closed shells, so no path by way of radicals, or of the solid's own electrons and holes, was searched.", "structures_and_vibrations": "B3LYP-D4 in PySCF, in a C-PCM continuum of water with SMD's radii (but at least 2 Å for metals), then converged the lowest candidates, followed each saddle downhill to both its ends by relaxations in short steps, and gave the vibrations, by differences of its forces. Its basis is def2-SVP on H to F, and def2-TZVP on heavier atoms without the main groups' f functions, with diffuse functions on N, chalcogens and halogens. Every structure, vibration and energy here is from DFT or beyond. ", "energies": "Final energies are single points by PySCF, in the def2-TZVPD basis with density fitting, in SMD's continuum of water at 25 °C, with SMD18's radii for Br and I and at least 2 Å for each metal. Elements past Kr have def2's scalar-relativistic core potentials, and there is no other relativity, no spin–orbit coupling and no counterpoise correction. The second continuum is C-PCM, with 1.2 times the van der Waals radii (1.32 Å for H, and at least 2.4 Å for metals) and no surface tensions. The values in a vacuum are on the same structures. There most ions with two or more negative charges don't bind their last electrons, which only the basis holds in. CCSD(T) is a composite estimate of its basis limit in a vacuum, with ωB97M-V's solvation energy added: Hartree–Fock in quadruple zeta, MP2's correlation extrapolated from triple and quadruple zeta (both by PySCF), and Psi4's DLPNO-CCSD(T) less its local MP2 in triple zeta, with its normal cut-offs, but for a tight one on pairs and looser ones on triples. The bases are jun-cc-pV(n+d)Z for H, B to F and Al to Cl, cc-pwCVnZ for the d block, and aug-cc-pwCVnZ less its highest diffuse shell for the heavier p block, with core potentials from Cu on. The d block's outer cores and the heavier p block's d shells are correlated, and other cores are frozen. On 14 small reactions of ours, the local approximation was 0.014 eV (0.6% of their mean size) from canonical CCSD(T) on average, and at most 0.04 eV (3%), and bound every complex a little too weakly.", "charges_and_bond_orders": "Charges, Wiberg's bond orders (both in intrinsic atomic orbitals) and frontier levels are ωB97M-V's in SMD. Atoms are numbered by their lines in that point's own structure, and angles are in degrees.", "free_energies": "A free energy adds to each method's energy the zero-point and thermal terms of a rigid rotor and harmonic oscillator, with Grimme's free-rotor entropy for soft modes, at 1 mol/L. Each state is the lowest arrangement that was found for it, with no symmetry number or entropy of conformers, so values are for one bond. Changes of conformer and of hydrogen bonds, the moves of protons away from an intermediate's centre or within the reactants' and products' complexes, and a metal's uptake of water are all taken to be fast.", "barriers_and_rates": "The barrier is the largest rise in free energy along the path, from the separate reactants, their complex, or any intermediate that is reached before that rise's top. B3LYP-D4, with estimated thermal terms, judges which minima off the path are so reached. But where such a minimum seemed deep enough to raise the barrier, and its way in lay within about 30 kJ/mol of that top, ωB97M-V at 25 °C settles it for all methods. Every method's barrier is along the path that is lowest by ωB97M-V, which needn't be its own lowest. Rates are Eyring's, with no tunnelling or recrossing. The continuum is that of pure water at 25 °C at every temperature, which is a rough stand-in for a hot or concentrated bath, and its own entropy is counted in the energy. Bringing molecules together costs a gas's entropy here, so a barrier from the separate reactants probably grows too fast with temperature, by roughly 15 kJ/mol in 100 K, and these rates give no reliable activation energy."}, "known_errors": "These calculations missed their check against measurements, in every method. On 31 measured rates of molecules in water, ωB97M-V's barriers are 13 kJ/mol (17%) off on average, which is over a hundredfold in rate. It orders 49 of 53 clearly different pairs of molecules' rates rightly, but its differences are about as far off as the measured ones are large. Against 19 etch rates of Si, Ge and their compounds, each taken as one site's barrier, it's 27 kJ/mol (30%) off, and orders only 16 of 21 clear pairs rightly, so it doesn't predict selectivities. Its 22 activation energies are 30 kJ/mol (51%) too low on average. No molecule tested an oxidation, fluoride's attack on Si, or any bond of Si or Ge but Si–O, and nothing tested HfO₂, ZrO₂, a low-k film or any III–V compound but AlN. For bonds of Ge, ωB97M-V rightly makes SiGe slower than Si in TMAH, but with a barrier 40 kJ/mol (46%) too high. That of Ge in H₂O₂ is 57 (83%) too high, which wrongly makes it slower than Si there, though it really etches far faster. Water's own path also runs in such a bath, so a barrier above water's doesn't mean that this etchant slows the step. In our own tests, three new searches in place of the one, with an earlier and less thorough way of following them up, moved 102 barriers by 4 kJ/mol (6%) on average, 13 of them by over 10, and by at most 26. Converging and vibrating the structures again in a triple-zeta basis on every atom moved 21 smaller cases' barriers by 1.2 kJ/mol (1.4%) on average, and by at most 4. The forces leave out the grid's response. Adding it, on a finer grid, moved 34 structures' free energies by 0.3 kJ/mol on average (0.4% of a typical barrier), and by at most 3.", "separate_reactants": {"about": "The zero of every level is the cluster alone at 1 mol/L, and the etchant together with its waters at 1 mol/L, each in the continuum.", "cluster": {"centre": "Ge2", "centre's_charge": 0.42, "centre's_neighbours": [{"atoms": "Ge2–Ge5", "group": "GeH₃, which leaves", "length_ang": 2.449, "bond_order": 0.95, "charge": 0.26}, {"atoms": "Ge2–O1", "group": "OH", "length_ang": 1.852, "bond_order": 0.73, "charge": -0.89, "hydrogen_bonds_accepted": 0, "angle_from_the_leaving_atom": 108}, {"atoms": "Ge2–Si3", "group": "SiH₃", "length_ang": 2.396, "bond_order": 0.97, "charge": 0.44, "angle_from_the_leaving_atom": 114}, {"atoms": "Ge2–Ge4", "group": "GeH₃", "length_ang": 2.449, "bond_order": 0.95, "charge": 0.26, "angle_from_the_leaving_atom": 112}], "highest_filled_eV": -8.984, "lowest_empty_eV": 0.911}, "etchant_with_its_waters": {"molecules": "OH⁻ + 3 H₂O", "highest_filled_eV": -9.85}}, "mechanism": "associative: the centre takes a new group, and the bond breaks afterwards", "lowest_path_found": [{"point": "the reactants' complex", "molecules": "Ge₃SiH₉O⁻ + 4 H₂O", "free_energy_at_25_C_kJ_per_mol": {"ωB97M-V": 14.0, "PBE0-D3(BJ)": 8.6, "r²SCAN-D4": 4.7, "LC-ωPBE-D3(BJ)": 15.1, "ωB97M-V in C-PCM": 10.8}, "energy_without_thermal_terms_by_ωB97M-V_kJ_per_mol": -53.9, "centre": "Ge2", "centre's_charge": 0.43, "centre's_neighbours": [{"atoms": "Ge2–Ge5", "group": "GeH₃, which leaves", "length_ang": 2.456, "bond_order": 0.94, "charge": 0.21}, {"atoms": "Ge2–O1", "group": "O", "length_ang": 1.79, "bond_order": 0.87, "charge": -0.95, "hydrogen_bonds_accepted": 3, "angle_from_the_leaving_atom": 109}, {"atoms": "Ge2–Si3", "group": "SiH₃", "length_ang": 2.405, "bond_order": 0.95, "charge": 0.39, "angle_from_the_leaving_atom": 110}, {"atoms": "Ge2–Ge4", "group": "GeH₃", "length_ang": 2.455, "bond_order": 0.94, "charge": 0.23, "angle_from_the_leaving_atom": 108}]}, {"point": "saddle 1", "what": "Between the two ends of its descents, Ge2–O6 forms and H21 moves from O6 to O7.", "unstable_mode_per_cm": "802i", "that_mode_mostly_changes": ["O7–H21", "O6–H21"], "free_energy_at_25_C_kJ_per_mol": {"ωB97M-V": 32.5, "PBE0-D3(BJ)": 36.5, "r²SCAN-D4": 28.7, "LC-ωPBE-D3(BJ)": 36.5, "ωB97M-V in C-PCM": 29.1}, "energy_without_thermal_terms_by_ωB97M-V_kJ_per_mol": -27.4, "centre": "Ge2", "centre's_charge": 0.42, "centre's_neighbours": [{"atoms": "Ge2–Ge5", "group": "GeH₃, which leaves", "length_ang": 2.441, "bond_order": 0.96, "charge": 0.26}, {"atoms": "Ge2–O1", "group": "OH", "length_ang": 1.884, "bond_order": 0.66, "charge": -0.92, "hydrogen_bonds_accepted": 0, "angle_from_the_leaving_atom": 105}, {"atoms": "Ge2–Si3", "group": "SiH₃", "length_ang": 2.385, "bond_order": 0.97, "charge": 0.45, "angle_from_the_leaving_atom": 116}, {"atoms": "Ge2–Ge4", "group": "GeH₃", "length_ang": 2.446, "bond_order": 0.95, "charge": 0.25, "angle_from_the_leaving_atom": 114}, {"atoms": "Ge2–O6", "group": "OH₂", "length_ang": 2.765, "bond_order": 0.09, "charge": -0.84, "hydrogen_bonds_accepted": 1, "angle_from_the_leaving_atom": 78}], "other_changing_bonds": [{"atoms": "O6–H21", "length_ang": 1.184, "bond_order": 0.46}, {"atoms": "O7–H21", "length_ang": 1.245, "bond_order": 0.41}]}, {"point": "intermediate 1", "what": "an adduct", "molecules": "Ge₃SiH₁₁O₂⁻ + 3 H₂O", "free_energy_at_25_C_kJ_per_mol": {"ωB97M-V": 30.8, "PBE0-D3(BJ)": 38.1, "r²SCAN-D4": 32.7, "LC-ωPBE-D3(BJ)": 36.4, "ωB97M-V in C-PCM": 29.8}, "energy_without_thermal_terms_by_ωB97M-V_kJ_per_mol": -37.4, "centre": "Ge2", "centre's_charge": 0.42, "centre's_neighbours": [{"atoms": "Ge2–Ge5", "group": "GeH₃, which leaves", "length_ang": 2.438, "bond_order": 0.96, "charge": 0.26}, {"atoms": "Ge2–O1", "group": "OH", "length_ang": 2.031, "bond_order": 0.46, "charge": -0.92, "hydrogen_bonds_accepted": 1, "angle_from_the_leaving_atom": 95}, {"atoms": "Ge2–Si3", "group": "SiH₃", "length_ang": 2.392, "bond_order": 0.96, "charge": 0.41, "angle_from_the_leaving_atom": 120}, {"atoms": "Ge2–Ge4", "group": "GeH₃", "length_ang": 2.438, "bond_order": 0.96, "charge": 0.26, "angle_from_the_leaving_atom": 120}, {"atoms": "Ge2–O6", "group": "OH", "length_ang": 2.192, "bond_order": 0.33, "charge": -0.87, "hydrogen_bonds_accepted": 2, "angle_from_the_leaving_atom": 88}]}, {"point": "saddle 2", "what": "Between the two ends of its descents, Ge2–Ge5 breaks.", "unstable_mode_per_cm": "68i", "that_mode_mostly_changes": ["Ge2–Ge5"], "free_energy_at_25_C_kJ_per_mol": {"ωB97M-V": 69.8, "PBE0-D3(BJ)": 72.7, "r²SCAN-D4": 66.7, "LC-ωPBE-D3(BJ)": 86.6, "ωB97M-V in C-PCM": 59.3}, "energy_without_thermal_terms_by_ωB97M-V_kJ_per_mol": -0.8, "centre": "Ge2", "centre's_charge": 0.68, "centre's_neighbours": [{"atoms": "Ge2–Ge5", "group": "GeH₃, which leaves", "length_ang": 2.804, "bond_order": 0.54, "charge": -0.14}, {"atoms": "Ge2–O1", "group": "OH", "length_ang": 1.856, "bond_order": 0.69, "charge": -0.85, "hydrogen_bonds_accepted": 1, "angle_from_the_leaving_atom": 86}, {"atoms": "Ge2–Si3", "group": "SiH₃", "length_ang": 2.386, "bond_order": 0.96, "charge": 0.42, "angle_from_the_leaving_atom": 87}, {"atoms": "Ge2–Ge4", "group": "GeH₃", "length_ang": 2.443, "bond_order": 0.94, "charge": 0.24, "angle_from_the_leaving_atom": 88}, {"atoms": "Ge2–O8", "group": "OH", "length_ang": 2.006, "bond_order": 0.46, "charge": -0.91, "hydrogen_bonds_accepted": 1, "angle_from_the_leaving_atom": 175}]}, {"point": "intermediate 2", "what": "an intermediate with the bond broken and a new group on the centre", "molecules": "Ge₂SiH₈O₂ + GeH₃⁻ + 3 H₂O", "free_energy_at_25_C_kJ_per_mol": {"ωB97M-V": 53.8, "PBE0-D3(BJ)": 60.7, "r²SCAN-D4": 55.5, "LC-ωPBE-D3(BJ)": 74.7, "ωB97M-V in C-PCM": 43.7}, "energy_without_thermal_terms_by_ωB97M-V_kJ_per_mol": -12.2, "centre": "Ge2", "centre's_charge": 0.85, "centre's_neighbours": [{"atoms": "Ge2–Ge5", "group": "GeH₃, which leaves", "length_ang": 4.207, "bond_order": 0, "charge": -0.39}, {"atoms": "Ge2–O1", "group": "OH", "length_ang": 1.83, "bond_order": 0.74, "charge": -0.85, "hydrogen_bonds_accepted": 1, "angle_from_the_leaving_atom": 50}, {"atoms": "Ge2–Si3", "group": "SiH₃", "length_ang": 2.401, "bond_order": 0.95, "charge": 0.41, "angle_from_the_leaving_atom": 67}, {"atoms": "Ge2–Ge4", "group": "GeH₃", "length_ang": 2.441, "bond_order": 0.94, "charge": 0.27, "angle_from_the_leaving_atom": 150}, {"atoms": "Ge2–O6", "group": "OH", "length_ang": 1.829, "bond_order": 0.74, "charge": -0.86, "hydrogen_bonds_accepted": 1, "angle_from_the_leaving_atom": 94}]}, {"point": "saddle 3", "what": "Between the two ends of its descents, H20 moves from O6 to Ge5.", "unstable_mode_per_cm": "1338i", "that_mode_mostly_changes": ["O6–H20", "Ge5–H20"], "free_energy_at_25_C_kJ_per_mol": {"ωB97M-V": 83.2, "PBE0-D3(BJ)": 81.6, "r²SCAN-D4": 67.4, "LC-ωPBE-D3(BJ)": 92.5, "ωB97M-V in C-PCM": 75.2}, "energy_without_thermal_terms_by_ωB97M-V_kJ_per_mol": 30.3, "centre": "Ge2", "centre's_charge": 0.86, "centre's_neighbours": [{"atoms": "Ge2–Ge5", "group": "GeH₄, which leaves", "length_ang": 4.141, "bond_order": 0, "charge": -0.05}, {"atoms": "Ge2–O1", "group": "OH", "length_ang": 1.835, "bond_order": 0.73, "charge": -0.92, "hydrogen_bonds_accepted": 0, "angle_from_the_leaving_atom": 104}, {"atoms": "Ge2–Si3", "group": "SiH₃", "length_ang": 2.405, "bond_order": 0.94, "charge": 0.39, "angle_from_the_leaving_atom": 70}, {"atoms": "Ge2–Ge4", "group": "GeH₃", "length_ang": 2.449, "bond_order": 0.93, "charge": 0.22, "angle_from_the_leaving_atom": 143}, {"atoms": "Ge2–O6", "group": "O", "length_ang": 1.792, "bond_order": 0.83, "charge": -0.91, "hydrogen_bonds_accepted": 3, "angle_from_the_leaving_atom": 44}], "other_changing_bonds": [{"atoms": "Ge5–H20", "length_ang": 1.775, "bond_order": 0.63}, {"atoms": "O6–H20", "length_ang": 1.325, "bond_order": 0.32}]}, {"point": "the products' complex", "molecules": "Ge₂SiH₇O₂⁻ + GeH₄ + 3 H₂O", "free_energy_at_25_C_kJ_per_mol": {"ωB97M-V": 16.8, "PBE0-D3(BJ)": 30.3, "r²SCAN-D4": 16.3, "LC-ωPBE-D3(BJ)": 21.6, "ωB97M-V in C-PCM": 19.0}, "energy_without_thermal_terms_by_ωB97M-V_kJ_per_mol": -41.4, "centre": "Ge2", "centre's_charge": 0.87, "centre's_neighbours": [{"atoms": "Ge2–Ge5", "group": "GeH₄, which leaves", "length_ang": 4.146, "bond_order": 0, "charge": 0.38}, {"atoms": "Ge2–O1", "group": "OH", "length_ang": 1.871, "bond_order": 0.66, "charge": -0.87, "hydrogen_bonds_accepted": 1}, {"atoms": "Ge2–Si3", "group": "SiH₃", "length_ang": 2.411, "bond_order": 0.92, "charge": 0.38}, {"atoms": "Ge2–Ge4", "group": "GeH₃", "length_ang": 2.455, "bond_order": 0.92, "charge": 0.21}, {"atoms": "Ge2–O6", "group": "O", "length_ang": 1.755, "bond_order": 0.95, "charge": -1.01, "hydrogen_bonds_accepted": 2}]}], "barrier": {"at_25_C_kJ_per_mol": {"ωB97M-V": 83.2, "PBE0-D3(BJ)": 81.6, "r²SCAN-D4": 67.4, "LC-ωPBE-D3(BJ)": 92.5, "ωB97M-V in C-PCM": 75.2}, "range_over_the_methods_kJ_per_mol": 25.1, "that_range_as_percent_of_ωB97M-V's_barrier": 30, "by_ωB97M-V_it_runs": "from the separate reactants to saddle 3", "its_parts_by_ωB97M-V_kJ_per_mol": {"energy_in_a_vacuum": -49.3, "the_continuum": 79.6, "zero_point_energy": -2.3, "thermal_enthalpy": -1.4, "minus_T_times_entropy": 56.5}, "the_same_rise_by_the_structures'_B3LYP-D4_kJ_per_mol": 88.8}, "rates": [{"celsius": 25, "barrier_by_ωB97M-V_kJ_per_mol": 83.2, "log10_of_the_rate_per_second_with_1_mol_per_L_of_etchant": {"ωB97M-V": -1.8, "PBE0-D3(BJ)": -1.5, "r²SCAN-D4": 1.0, "LC-ωPBE-D3(BJ)": -3.4, "ωB97M-V in C-PCM": -0.4}, "log10_of_the_dilute_rate_constant_from_the_separate_reactants_by_ωB97M-V_L_per_mol_s": -1.8}, {"celsius": 80, "barrier_by_ωB97M-V_kJ_per_mol": 93.5, "log10_of_the_rate_per_second_with_1_mol_per_L_of_etchant": {"ωB97M-V": -1.0, "PBE0-D3(BJ)": -0.7, "r²SCAN-D4": 1.4, "LC-ωPBE-D3(BJ)": -2.3, "ωB97M-V in C-PCM": 0.2}}], "net_reaction": {"about": "That bond's reaction with the neutral reagent, between separate molecules in the continuum with no explicit water, each at 1 mol/L but for water, which is pure. Against eight measured equilibria, ωB97M-V's net reactions are 28 kJ/mol (109%) too favourable for the four in which HF replaces a borate's OH, and 6 (47%) off on average for the rest.", "smiles": "O + [OH][Ge]([SiH3])([GeH3])[GeH3] >> [GeH4] + [OH][Ge]([OH])([SiH3])[GeH3]", "free_energy_at_25_C_kJ_per_mol": {"ωB97M-V": -11.8, "PBE0-D3(BJ)": 1.7, "r²SCAN-D4": -10.1, "LC-ωPBE-D3(BJ)": -6.5, "CCSD(T)": -4.9, "ωB97M-V in C-PCM": -12.3}, "energy_without_thermal_terms_by_ωB97M-V_kJ_per_mol": 7.2}, "other_saddles_or_held_points": {"about": "These are the structures' own B3LYP-D4 energies, with no thermal terms, above the reactants' complex. None is on the paths above.", "list": [{"between": ["the reactants' complex", "intermediate 2"], "is_a_saddle": false, "energy_kJ_per_mol": 78.2, "changing_bonds_ang": ["Ge–Ge 4.00"]}]}, "starts_in_the_search": 9196, "series": ["Ge(OH)–GeH₃, with SiH₃ or GeH₃ on the centre, in which what changes is the number of GeH₃ groups on the centre", "Ge(GeH₃)(SiH₃)(OH)–GeH₃ with each etchant"], "structures_ang": {"the separate cluster": ["O 1.794 0.904 -0.881", "Ge 0.295 0.098 -0.149", "Si 0.774 -2.224 -0.500", "Ge 0.192 0.731 2.215", "Ge -1.657 0.904 -1.389", "H 1.744 1.869 -0.801", "H 2.038 -2.598 0.186", "H -0.338 -3.040 0.052", "H 0.911 -2.511 -1.952", "H 1.467 0.281 2.959", "H 0.060 2.263 2.347", "H -1.031 0.071 2.883", "H -1.790 2.432 -1.224", "H -2.940 0.237 -0.854", "H -1.519 0.582 -2.892"], "the reactants' complex": ["O -0.035 0.473 0.918", "Ge -0.002 0.439 -0.871", "Si -1.556 2.062 -1.727", "Ge 2.277 0.925 -1.641", "Ge -0.615 -1.810 -1.644", "O -1.120 2.613 1.949", "O 0.709 -2.845 2.443", "O -1.609 -1.352 1.912", "O 2.165 -0.511 1.900", "H -0.702 1.783 1.544", "H -1.693 1.916 -3.203", "H -2.901 1.873 -1.119", "H -1.111 3.453 -1.444", "H 2.753 2.318 -1.169", "H 2.377 0.892 -3.183", "H 3.278 -0.117 -1.086", "H -0.597 -1.904 -3.187", "H 0.370 -2.869 -1.098", "H -2.032 -2.209 -1.168", "H -2.064 2.409 2.007", "H -0.170 -2.436 2.277", "H 1.328 -2.100 2.263", "H -1.027 -0.625 1.500", "H -2.122 -1.707 1.171", "H 2.777 -0.577 1.152", "H 1.321 -0.095 1.505"], "saddle 1": ["O 1.740 2.636 -1.776", "Ge 0.936 1.088 -1.066", "Si -0.496 0.467 -2.870", "Ge -0.200 1.885 0.948", "Ge 2.796 -0.424 -0.605", "O -0.360 -1.242 -0.333", "O 0.072 -1.886 1.967", "O -2.175 -0.928 2.942", "O -3.012 -1.153 0.205", "H 2.388 3.002 -1.154", "H -0.324 1.411 -4.011", "H -0.174 -0.897 -3.361", "H -1.922 0.510 -2.459", "H -1.720 1.632 0.894", "H 0.023 3.410 1.082", "H 0.357 1.215 2.221", "H 2.700 -1.711 -1.453", "H 4.145 0.260 -0.933", "H 2.824 -0.832 0.883", "H -1.276 -1.266 2.621", "H -0.107 -1.567 0.777", "H 0.863 -1.409 2.256", "H -2.052 0.026 3.058", "H -0.058 -1.962 -0.905", "H -2.901 -1.067 1.176", "H -2.068 -1.196 -0.107"], "intermediate 1": ["O -0.001 2.352 -0.783", "Ge 0.089 0.345 -0.488", "Si -2.200 -0.040 -1.067", "Ge 0.683 0.752 1.841", "Ge 1.838 -0.022 -2.146", "O 0.192 -1.791 -0.003", "O 2.675 -2.559 0.501", "O -1.394 -2.304 2.051", "O -1.936 3.262 0.818", "H -0.236 2.542 -1.704", "H -2.360 -1.326 -1.800", "H -3.042 -0.114 0.159", "H -2.749 1.046 -1.925", "H -0.594 0.959 2.692", "H 1.477 -0.409 2.472", "H 1.529 2.039 1.974", "H 1.910 1.132 -3.175", "H 1.612 -1.338 -2.925", "H 3.227 -0.124 -1.473", "H -0.096 -2.308 -0.770", "H 1.735 -2.257 0.305", "H 3.234 -1.908 0.051", "H -0.798 -2.109 1.263", "H -1.704 -1.433 2.340", "H -1.210 2.939 0.207", "H -1.881 2.673 1.585"], "saddle 2": ["O -1.106 -0.834 0.428", "Ge -0.017 0.658 0.261", "Si 0.095 1.971 2.249", "Ge 1.403 0.939 -1.708", "Ge 2.010 -0.937 1.361", "O -2.090 0.443 -2.912", "O -1.074 -1.964 -2.137", "O -1.507 1.655 -0.639", "O -1.152 -2.324 2.680", "H -1.567 0.887 -3.596", "H 1.493 2.461 2.383", "H -0.822 3.145 2.278", "H -0.215 1.114 3.424", "H 0.826 1.878 -2.794", "H 1.666 -0.438 -2.355", "H 2.765 1.505 -1.248", "H 1.756 -1.539 2.804", "H 2.244 -2.280 0.561", "H 3.509 -0.463 1.536", "H -1.418 -1.113 -2.513", "H -0.128 -1.957 -2.346", "H -1.120 -1.324 -0.427", "H -2.305 1.648 -0.089", "H -1.883 0.942 -2.060", "H -1.119 -1.790 1.844", "H -0.243 -2.283 3.016"], "intermediate 2": ["O 0.567 0.380 -1.159", "Ge 0.917 -0.423 0.448", "Si 0.541 -2.791 0.314", "Ge 3.077 0.509 1.101", "Ge -1.847 -1.498 -2.534", "O -0.374 0.170 1.600", "O -2.969 -0.455 0.933", "O 0.293 3.056 -0.884", "O -0.057 2.894 1.823", "H -0.156 -0.112 -1.648", "H -0.909 -3.094 0.311", "H 1.172 -3.427 1.500", "H 1.180 -3.319 -0.916", "H 3.359 0.181 2.579", "H 4.187 -0.100 0.224", "H 3.054 2.036 0.908", "H -2.767 -1.162 -3.800", "H -1.654 -3.041 -2.910", "H -3.091 -1.778 -1.556", "H -0.294 1.145 1.752", "H -2.033 -0.227 1.152", "H -2.919 -0.875 0.055", "H 1.144 3.445 -1.136", "H 0.394 2.083 -1.055", "H 0.065 3.048 0.851", "H -0.879 3.355 2.050"], "saddle 3": ["O -1.497 -1.784 -0.330", "Ge -0.522 -0.304 -0.803", "Si -2.179 1.192 -1.694", "Ge 1.302 -1.022 -2.271", "Ge -1.564 2.528 2.032", "O 0.205 0.361 0.694", "O 1.345 -1.520 2.163", "O 0.461 -3.582 0.603", "O 2.603 1.512 0.277", "H -0.888 -2.494 -0.021", "H -3.327 1.330 -0.761", "H -2.679 0.663 -2.990", "H -1.577 2.529 -1.927", "H 0.759 -1.635 -3.579", "H 2.203 0.178 -2.633", "H 2.168 -2.082 -1.557", "H -1.997 3.737 1.128", "H -2.956 2.065 2.593", "H -0.973 3.282 3.278", "H -0.552 1.281 1.276", "H 0.928 -0.777 1.627", "H 2.300 -1.365 2.105", "H 1.066 -3.640 -0.153", "H 0.857 -2.881 1.183", "H 1.708 1.091 0.414", "H 2.807 1.338 -0.654"], "the products' complex": ["O 2.516 0.915 0.872", "Ge 0.742 0.328 0.785", "Si -0.286 1.048 2.844", "Ge 1.106 -2.084 0.512", "Ge -2.780 -1.235 -0.746", "O 0.007 1.104 -0.607", "O 3.483 0.144 -1.655", "O -2.065 2.610 -0.128", "O 0.921 0.149 -2.823", "H 2.558 1.880 0.971", "H 0.408 0.429 4.005", "H -1.718 0.657 2.890", "H -0.190 2.527 2.973", "H 2.437 -2.504 1.175", "H 1.164 -2.475 -0.979", "H -0.030 -2.891 1.176", "H -1.582 -1.714 -1.581", "H -3.345 0.064 -1.348", "H -3.878 -2.317 -0.761", "H -2.335 -0.983 0.702", "H 3.230 0.441 -0.752", "H 2.622 0.107 -2.132", "H -1.263 2.017 -0.312", "H -2.827 2.024 -0.243", "H 0.522 0.519 -1.955", "H 0.585 -0.758 -2.880"]}, "run_times": ["search by a learned potential (OrbMol-v2) plus a model of solvation (26 atoms): 919 s on 32 vCPUs (AMD EPYC).", "convergence of saddles, with the descents to their ends, by B3LYP-D4 in C-PCM water, in PySCF, 4 runs (26 atoms): 700 to 1,594 s each on 8 vCPUs (AMD EPYC, Intel Xeon).", "relaxation of the lowest candidates by B3LYP-D4 in C-PCM water, in PySCF, 5 runs (15 to 26 atoms): 194 to 850 s each on 8 vCPUs (AMD EPYC).", "vibrations by B3LYP-D4 in C-PCM water, in PySCF, 7 runs (26 atoms): 553 to 1,105 s each on 32 vCPUs (AMD EPYC, Intel Xeon).", "search by a learned potential (OrbMol-v2) plus a model of solvation, 3 runs (11 to 15 atoms): 117 to 298 s each on 16 vCPUs (AMD EPYC).", "vibrations by B3LYP-D4 in C-PCM water, in PySCF, 2 runs (13 to 15 atoms): 183 to 209 s each on 16 vCPUs (AMD EPYC, Intel Xeon).", "relaxation of the lowest candidates by B3LYP-D4 in C-PCM water, in PySCF, 4 runs (3 to 13 atoms): 17 to 245 s each on 4 vCPUs (AMD EPYC).", "vibrations by B3LYP-D4 in C-PCM water, in PySCF, 3 runs (3 to 11 atoms): 7 to 101 s each on 4 vCPUs (AMD EPYC).", "search by a learned potential (OrbMol-v2) plus a model of solvation, 2 runs (3 to 5 atoms): 10 to 15 s each on 4 vCPUs (AMD EPYC).", "def2-TZVPD single points in PySCF, in four functionals in SMD water, and in ωB97M-V also in C-PCM and a vacuum, 12 runs (3 to 26 atoms): 18 to 1,724 s each on 4 vCPUs (AMD EPYC, Intel Xeon)."]}